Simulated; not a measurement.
{"formula": "Rh2CoSb", "space_group": "I4/mmm", "property": "phonon spectrum", "method": {"name": "harmonic phonons by finite displacements in r²SCAN", "program": "Our DFT code for the forces and phonopy 4.13 for the interpolation, with our own scripts for the force constants and sums", "known_error": "In our tests of r²SCAN, 11 of 136 crystals with a measured structure had an imaginary mode, and in 7 crystals whose lowest mode was at 20i to 73i cm⁻¹, VASP's lay within 9 cm⁻¹ of it."}, "notes": ["The force constants are from frozen waves at 10 distinct wavevectors, on a superlattice that is at least 11 Å across.", "The electrons are smeared by 0.15 eV, which weakens any anomaly that comes from the Fermi surface.", "The zone's boundary is listed only where a wave doubles the cell.", "The k-points can move a metal's low modes far: in our tests a denser mesh raised one by half in one metal, and made a large imaginary one real in another.", "The dispersion's lines are in the reciprocal axes of the conventional cell, and run from Γ up to the wave that doubles the primitive cell. A point with * is interpolated, which is least sure for the lowest branches, and can make a real mode imaginary.", "A negative frequency is an imaginary one.", "Wavevectors q are in the reciprocal axes of the conventional cell.", "The values leave out spin–orbit coupling.", "The remaining notes are on the crystal's structure and ground state.", "r²SCAN puts the magnetic metals Cr, Fe and Co too low in energy beside many of their compounds, so one that has been made can seem unstable, most of all where that element is among its competing phases.", "r²SCAN can give a metal moments that are too large, or that the real one lacks, and can choose the wrong order."], "caution": "Some of these results are doubtful; see the notes after them.", "structure": {"cell": {"a": 4.026, "c": 7.189}, "sites": [["Rh", "4d", 0, 0.5, 0.25], ["Co", "2a", 0, 0, 0], ["Sb", "2b", 0, 0, 0.5]], "relaxed_in": "r²SCAN", "starting_structure": "a calculated one from the Materials Cloud three-dimensional crystals database, as copied in the data set Massive Atomic Diversity"}, "values": {"has_imaginary_modes": true, "most_imaginary_frequency_cm-1": -54, "most_imaginary_at": "q = (1/2, 1/2, 0)", "highest_frequency_cm-1": 238, "optical_frequencies_at_gamma_cm-1": [98, 162, 162, 185, 185, 188, 209, 209, 224], "frequencies_at_zone_boundary_cm-1": {"q = (1/2, 1/2, 0)": [-54, 105, 107, 109, 125, 126, 141, 190, 204, 210, 225, 238], "q = (1/2, 0, 1/2)": [72, 91, 109, 142, 144, 171, 182, 190, 193, 194, 207, 207], "q = (0, 0, 1)": [100, 105, 105, 117, 117, 147, 154, 162, 162, 225, 234, 234]}, "dispersion_cm-1": {"(ζ, 0, 0)": {"ζ = 0": [0, 0, 0, 98, 162, 162, 185, 185, 188, 209, 209, 224], "ζ = 1/4*": [57, 62, 72, 99, 165, 174, 174, 180, 194, 196, 214, 218], "ζ = 1/2": [52, 98, 103, 135, 162, 168, 175, 179, 196, 198, 201, 210], "ζ = 3/4*": [84, 106, 117, 118, 123, 156, 160, 169, 184, 215, 220, 224], "ζ = 1": [100, 105, 105, 117, 117, 147, 154, 162, 162, 225, 234, 234]}, "(ζ, ζ, 0)": {"ζ = 0": [0, 0, 0, 98, 162, 162, 185, 185, 188, 209, 209, 224], "ζ = 1/8*": [36, 42, 75, 82, 160, 174, 177, 179, 194, 200, 216, 221], "ζ = 1/4": [40, 71, 78, 136, 148, 154, 163, 173, 204, 209, 211, 226], "ζ = 3/8*": [-42, 96, 103, 126, 133, 137, 146, 181, 197, 217, 221, 235], "ζ = 1/2": [-54, 105, 107, 109, 125, 126, 141, 190, 204, 210, 225, 238]}, "(0, 0, ζ)": {"ζ = 0": [0, 0, 0, 98, 162, 162, 185, 185, 188, 209, 209, 224], "ζ = 1/4*": [35, 35, 59, 102, 159, 159, 178, 178, 187, 216, 216, 226], "ζ = 1/2": [65, 65, 105, 106, 147, 147, 169, 169, 179, 226, 226, 229], "ζ = 3/4*": [90, 90, 103, 130, 130, 135, 164, 164, 164, 227, 232, 232], "ζ = 1": [100, 105, 105, 117, 117, 147, 154, 162, 162, 225, 234, 234]}}, "density_of_states": {"bin_width_cm-1": 20, "percent_of_modes": [0, 1, 3, 5, 7, 9, 11, 12, 12, 12, 18, 8], "percent_imaginary": 0.7}, "mean_frequency_cm-1": null, "zero_point_energy_meV_per_atom": null, "vibrational_entropy_J_per_K_mol_atoms": null, "isochoric_heat_capacity_J_per_K_mol_atoms": null}, "ground_state": {"method": "r²SCAN", "program": "our DFT code", "energy_above_hull_meV_per_atom": 46, "magnetic_order": "ferromagnetic"}, "notes_on_the_results": {"notes": ["The imaginary modes weren't calculated again with more k-points, although too few can make one where the bands are steep.", "There are imaginary modes at 1 of the 10 wavevectors that were calculated. The lowest calculated mode is 54i cm⁻¹ at q = (1/2, 1/2, 0). It has 64% of its kinetic energy on Rh, 24% on Sb and 12% on Co. Rh moves furthest. So in r²SCAN the crystal would distort at 0 K, but that functional can invent such a mode in a magnetic metal. In our test it gave a stable ferromagnet (hcp Co) a mode of about 250i cm⁻¹ in two codes, where PBEsol has a real one at 266 cm⁻¹.", "The sums over the modes don't count as values, since they need every mode to be real. With every imaginary mode, which is 0.7% of all, taken as a real one of the same size, the sums over the zone give a mean frequency of 154 cm⁻¹, a zero-point energy of 28.7 meV per atom, and at 298 K an entropy of 35.0 and a heat capacity of 23.7 J/(K·mol of atoms).", "The forces are those of its calculated ferromagnetic order at 0 K."]}, "run_times": {"this_property": ["Our DFT code, r²SCAN single point (4 atoms, 2,304 k-points, spin-polarised): 20 s on 4 vCPUs (AMD EPYC).", "Our DFT code, r²SCAN single point, 28 runs (spin-polarised): from 28 s (4 atoms, 2,304 k-points) to 3.5 min (16 atoms, 576 k-points) on 16 vCPUs (AMD EPYC), summing to 56 min.", "phonopy, phonon spectrum and thermal properties from given force constants (4 atoms): 2 s on 4 vCPUs (AMD EPYC).", "phonopy, phonon density of states from given force constants (4 atoms): 2 s on 4 vCPUs (AMD EPYC).", "phonopy, phonon dispersion from given force constants (4 atoms): 1 s on 4 vCPUs (AMD EPYC).", "Together these used 15 vCPU-hours."]}}